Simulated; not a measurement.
{"formula": "Ba3MgTc2O9", "space_group": "P-3m1", "property": "effective masses", "method": {"name": "r²SCAN without spin–orbit coupling or phonons, as the bare bands' conductivity masses, averaged over each edge's carriers at 300 K", "program": "The DFT code and BoltzTraP2 26.3.1", "known_error": "Our tests don't cover masses that fail their checks, or that are from a gap under 0.1 eV."}, "notes": ["The remaining notes are on the crystal's structure and ground state.", "r²SCAN can choose the wrong magnetic order, or give one to a crystal that really has none."], "caution": "Some of these results are doubtful; see the notes after them.", "values": {"electron_mass_mₑ": null, "hole_mass_mₑ": null}, "structure": {"cell": {"a": 5.701, "c": 6.994}, "sites": [["Ba", "1a", 0, 0, 0], ["Ba", "2d", "1/3", "2/3", 0.3379], ["Mg", "1b", 0, 0, 0.5], ["Tc", "2d", "1/3", "2/3", 0.8312], ["O", "3e", 0.5, 0, 0], ["O", "6i", 0.1732, 0.8268, 0.6762]], "relaxed_in": "r²SCAN", "starting_structure": "a calculated one from the Alexandria database"}, "ground_state": {"method": "r²SCAN", "program": "dft", "energy_above_hull_meV_per_atom": 0, "magnetic_order": "antiferromagnetic", "kind_of_order_is_decided_in_this_method": false}, "notes_on_the_results": {"notes": ["Carrier masses, by BoltzTraP2 on the DFT code's bands in r²SCAN without spin–orbit coupling, whose gap is 0.07 eV. They are averaged over the carriers in all of a band edge's valleys at 300 K, with one relaxation time, and over magnetic domains. The figures in these notes are only a guide, and aren't given as values.", "Electrons: 2.01 mₑ in the ab plane and 1.02 along c, with a harmonic mean of 1.52. Their density-of-states mass, with all bands and valleys, is 4.17 mₑ. At the edge's own wavevector, the next band of its spin lies 0.24 eV higher. Among the states within 0.1 eV of the edge, that vertical distance falls to about 0.04 eV.", "Holes: 2.16 mₑ in the ab plane and 11.3 along c, with a harmonic mean of 2.95. Their density-of-states mass, with all bands and valleys, is 6.94 mₑ. At the edge's own wavevector, the next band of its spin lies 0.09 eV lower. Among the states within 0.1 eV of the edge, that vertical distance falls to about 0.01 eV.", "The magnetic cell is twice as large as the crystal's primitive cell. That folds the bands, so the next band can be the same one, brought from another wavevector.", "With a gap under 0.1 eV the masses are unsure, since a slight error in the levels could close it, or change a light mass greatly.", "The remaining notes are on the crystal's structure and ground state.", "The magnetic order is in doubt, since the runs that ranked the orders may have filled the orbitals differently.", "In its magnetic order, a distortion strains the crystal by up to 1.6% and shifts atoms by up to 0.02 Å, which is averaged out in the structure that is given.", "Without a U, the gap in r²SCAN of a compound with moments on an open d shell can be several times too narrow."]}, "run_times": {"this_property": ["r²SCAN single point with band energies, 7 runs (30 atoms, 288 k-points, spin-polarised): from 46 s (bands at 1 k-point) to 3.0 min (bands at 273 k-points) on 16 vCPUs (AMD EPYC), summing to 13 min.", "BoltzTraP2, band interpolation and Boltzmann transport (30 atoms, 12 bands, 709 irreducible k-points): 23 s on 4 vCPUs (AMD EPYC).", "Together these used 3.6 vCPU-hours."]}}